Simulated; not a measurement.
{"formula": "Co3Si4", "space_group": "C2/m", "property": "Bader charges", "method": {"name": "r²SCAN, with Bader's analysis of the density", "program": "our DFT code", "known_error": "In our tests on over 100 crystals, our DFT code's and VASP's mean charges of an element differed by 0.01 e in the median, and by about 0.3 e at most, in perchlorates, where our DFT code's match a calculation with all the electrons."}, "notes": ["Sites are numbered by element in the order of the structure's list, and are given only where an element's atoms differ by 0.05 e or more.", "A Bader charge is not an oxidation state: in a salt it's usually smaller, and in an alloy it also counts how the atoms share the space.", "Our own script averages the atoms' charges, and gives any maximum of the density on a bond between two like atoms of a non-metal or metalloid to those atoms.", "Electrons between the atoms, as in an electride, count as an atom's unless the density has a maximum there.", "The remaining notes are on the crystal's structure and ground state.", "r²SCAN puts the magnetic metals Cr, Fe and Co too low in energy beside many of their compounds, so one that has been made can seem unstable, most of all where that element is among its competing phases."], "caution": "The crystal's structure or ground state is in some doubt; see the notes after the results.", "structure": {"cell": {"a": 10.835, "b": 3.564, "c": 4.62, "beta": 103.82}, "sites": [["Co", "2a", 0, 0, 0], ["Co", "4i", 0.2136, 0, 0.3327], ["Si", "4i", 0.1795, 0, 0.8272], ["Si", "4i", 0.4346, 0, 0.6771]], "relaxed_in": "r²SCAN", "starting_structure": "a guess, made by putting other elements into a known structure and scaling its cell"}, "values": {"mean_charges_e": {"Co": -0.56, "Si": 0.42}, "charges_of_unlike_sites_e": {"Co1": -0.62, "Co2": -0.53, "Si1": 0.5, "Si2": 0.33}, "mean_basin_volumes_Å3": {"Co": 11.8, "Si": 12.8}}, "ground_state": {"method": "r²SCAN", "program": "our DFT code", "energy_above_hull_meV_per_atom": 235, "magnetic_order": "antiferromagnetic"}, "repeats": [{"of": "Bader's analysis", "report": ["The program critic2 divided VASP's r²SCAN density of our DFT code's structure among the atoms by Bader's method.", "Bader charges, in e, as each element's mean: Co −0.58 and Si +0.44.", "Where an element's atoms differ, their charges by site are: Co1 −0.65, Co2 −0.55, Si1 +0.53 and Si2 +0.35."]}], "notes_on_the_results": {"notes": ["The remaining notes are on the crystal's structure and ground state.", "Another structure of this formula, one built by analogy with a form of Rh₃Si₄, in space group Pnma, lies 159 meV per atom below the crystal.", "DFT often gives a metal weak moments that the real one lacks, so this one's may not be real."]}, "run_times": {"this_property": ["Our DFT code, r²SCAN single point with Bader charges (14 atoms, 576 k-points, spin-polarised): 50 s on 16 vCPUs (AMD EPYC)."]}}